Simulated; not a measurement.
{"formula": "Cs2LiAlP2", "space_group": "Ibam", "property": "orbital make-up of the electronic states", "method": {"name": "r²SCAN+rVV10, with Löwdin's projections of the states", "program": "our DFT code", "known_error": "In our tests on 61 crystals, our DFT code and VASP agreed within 0.05 eV on a centre and 1 point on a share nine times in ten, but another choice of orbitals often changes a share by 10 to 60% of itself, and typically moves a centre by 0.1 eV, or by 0.3 for an early metal's d and 0.7 for a metal's p."}, "notes": ["Our DFT code projects the states on free atoms' orbitals, made orthogonal by Löwdin's method, and our own script averages over energy, so counts and shares are approximate.", "A shell's centre is the mean energy of the middle 80% of its filled states, over all its element's atoms, and its marks are the means around their 10% and 90% points. Its count includes its share of the bonds, so a formally empty shell has one too.", "Energies are from the valence-band top, and states are counted down to −17 eV. A shell may have gaps between its marks, so its centre is a mean and needn't be a level. Weight in a distant band can pull a mark far out, and the centre too.", "The shares of the highest filled and the lowest empty state are means over any states that are degenerate with them. Those within 0.3 eV can differ, since a flatter band nearby can outweigh that state.", "The empty d shell of Cs isn't projected on, so the other atoms' shares take in part of that weight.", "These states are calculated without spin–orbit coupling, which would split Cs 5p.", "The remaining notes are on the crystal's structure and ground state.", "The gap in r²SCAN+rVV10 is typically 20 to 30% too narrow, by our tests."], "caution": "Some of these results are doubtful; see the notes after them.", "structure": {"cell": {"a": 6.274, "b": 16.487, "c": 6.168}, "sites": [["Cs", "8j", 0.2243, 0.1748, 0], ["Li", "4a", 0, 0, 0.25], ["Al", "4b", 0.5, 0, 0.25], ["P", "8j", 0.2186, 0.4229, 0]], "relaxed_in": "r²SCAN+rVV10", "starting_structure": "a calculated one, made by putting other elements into a structure from the Materials Project or the Crystallography Open Database and relaxing it with the learned potential PET-OMat"}, "values": {"filled_shells": {"Cs 5p": {"electrons_per_atom": 5.9, "centre_eV": -9.49, "lower_mark_eV": -10.3, "upper_mark_eV": -8.8}, "Al 3p": {"electrons_per_atom": 1.9, "centre_eV": null, "lower_mark_eV": null, "upper_mark_eV": -1.3}, "P 3p": {"electrons_per_atom": 4.5, "centre_eV": -1.49, "lower_mark_eV": -3.8, "upper_mark_eV": -0.3}}, "shares_within_0.3_eV_of_the_valence_band_top_percent": {"P 3p": 91, "the rest": 9}, "shares_within_0.3_eV_of_the_conduction_band_bottom_percent": {"Al 3p": 3, "P 3p": 3, "the rest": 93}, "shares_of_the_highest_filled_state_percent": {"P 3p": 93, "the rest": 7}, "shares_of_the_lowest_empty_state_percent": {"P 3p": 2, "the rest": 98}}, "ground_state": {"method": "r²SCAN+rVV10", "program": "our DFT code", "energy_above_hull_meV_per_atom": 0, "magnetic_order": "none"}, "notes_on_the_results": {"notes": ["Part of Al 3p lies far down, among the s bands, which pull its lower mark down to −10.1 eV, and can pull its centre too, which comes out at −4.81 eV, so neither is given as a value.", "The highest energy at which Cs 5p holds most of the states is −8.75 eV, with no empty range between that and the next filled states.", "The rest of the states lies in shells that aren't named, such as most elements' outer s, or in no orbital, as between the atoms. At the conduction-band bottom it is so large that the named shells are a poor description. Most metals' empty p shells aren't projected on, so their neighbours' counts and shares take in part of that weight."]}, "run_times": {"this_property": ["Our DFT code, r²SCAN+rVV10 single point with density of states (12 atoms, 5×5×5 k-mesh, 10×10×10 k-mesh for the density of states): 56 s on 16 vCPUs (Intel Xeon)."]}}